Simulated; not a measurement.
{"material": "amorphous SiO₂/largely crystalline HfO₂ with an oxide layer of 75% Sm and 25% Ta", "family": "dipole layers between amorphous silica and largely crystalline hafnia", "design": {"dopant": "Sm", "codopant": "Ta", "share": 25}, "added_cations_1e14_per_cm2": {"Sm": 5.44, "Ta": 1.81}, "method": "Learned potentials made this structure. NEP89 quenched the two films, and PET-MAD relaxed them, and then, with every mass set to 25 u, melted the middle of the stack at 5000 K, held it at 3200 K for 4.5 ps, cooled it to 1400 K in 9 ps and then to 100 K, and relaxed it. r²SCAN in our DFT code at 500 eV (PAW, Γ point, dipole correction) then relaxed it for up to 12 steps, towards 0.12 eV/Å. Atoms tagged 0 stayed where the potentials put them, and those tagged 2 moved as one body. The undoped stacks' and crystalline oxides' values were calculated beforehand in our DFT code, with the same PAW files. A threshold shift is the vacuum step of a blank, which is the same stack with a layer of HfO₂, less this stack's. The learned potential is poor for open 4f shells, so it melted Y in place of Sm, and only the DFT relaxation tells the two apart. There Sm is trivalent, with its 4f electrons held in the core, so their levels are left out of the gap.", "check_against_measurements": "This method missed its check: for six elements, differences between mean shifts were 0.32 V off, where 0.25 was allowed and predicting no change gives 0.44. That supports a large change's direction, and not its size. The other quantities are unchecked. No measured shift was compared for Sm.", "limits": "There is no silicon channel, gate metal or fixed charge, and the layer was put at the interface by hand. The potentials have no explicit long-range electrostatics. PET-MAD's energies favour large dipoles more than r²SCAN's do, so it probably exaggerates differences between layers. The slab's free faces can set its gap. The melt's height is fixed by an assumed volume for each oxide, which the added thickness mostly repeats.", "note": "This is one small glass. Its step scatters from glass to glass by 0.6 to 1.2 V, depending on the layer, so only the mean of many is a prediction. A state's shares are as our DFT code divides it among the atoms, and another division would give other shares.", "caution": "Some of these results are doubtful; see the notes after them.", "zero_of_the_shifts": "The blank only adds HfO₂ to HfO₂, which should shift nothing, yet its vacuum step lies 0.26 ± 0.05 V from that of the stack with no layer, for an unknown cause. So the zero of these shifts is unsure by about that much, and those from the blank were mostly more negative than the measured ones.", "threshold_shift_of_all_cells_V": {"mean": -0.351, "standard_error": 0.07, "cells": 128, "mean_from_the_stack_with_no_layer": -0.087}, "r2SCAN": {"vacuum_step_hafnia_less_silica_eV": -0.521, "slab_gap_eV": 3.998, "highest_filled_state_shares": {"O": 0.95, "Si": 0.0, "Hf": 0.04, "Sm": 0.0, "Ta": 0.01}, "lowest_empty_state_shares": {"O": 0.38, "Si": 0.02, "Hf": 0.06, "Sm": 0.07, "Ta": 0.47}, "threshold_shift_V": -1.333, "largest_force_left_eV_per_angstrom": 0.112, "dopants": {"Sm": {"effective_coordination_number": 5.37, "oxygen_bond_angstrom": 2.328, "share_of_its_oxygens_on_Si": 0.44, "share_of_its_oxygens_on_Hf": 0.52}, "Ta": {"effective_coordination_number": 5.2, "oxygen_bond_angstrom": 1.968, "share_of_its_oxygens_on_Si": 0.0, "share_of_its_oxygens_on_Hf": 0.73}}, "Si_O_Si_bridges": 43, "oxygens_on_one_Si": 10, "O_O_bonds": 0}, "structure_from_the_learned_potentials": {"cell_angstrom": [10.5, 10.5, 29.0], "elements": "O O O O O O O O O O Si O O Si O Si O Si Si Si O O Si O Si Si O O O O O O O O O Si Si Si Si O O O O Si Si Si Si O O O O O O Si O Si Si Si O Si Si O O O Si O O O O O O O Hf O O Hf O O O Hf Hf O Hf O Hf Hf Hf Hf O Hf O O Hf O O O Hf Hf Hf O O O O O O O O O O O O Hf Hf O Hf Hf O O O Hf O O Hf O O O O O Hf O O O O O O Hf O O Hf O O O O Hf Sm O Sm O O Ta O O O O Sm Ta O O Sm O O O Sm O O Sm", "tags": "0000001010011001100101110011100000010111111100110101001010111010101111111112112222111122112121221122222111122212112212111111212121221221221122221111111111111111111111", "positions_angstrom": [[5.554, 1.892, 6.096], [6.562, 4.452, 5.588], [10.26, 9.547, 7.533], [0.335, 1.472, 8.652], [4.855, 10.169, 7.46], [3.696, 0.195, 5.12], [7.598, 6.716, 12.615], [0.95, 10.071, 5.207], [1.231, 9.314, 12.795], [6.982, 8.707, 7.561], [5.445, 3.518, 6.39], [0.944, 3.434, 16.496], [4.47, 0.789, 11.552], [2.313, 3.588, 6.024], [0.058, 5.784, 7.799], [4.806, 6.656, 9.834], [3.661, 5.124, 15.402], [0.138, 5.9, 6.184], [1.889, 1.726, 8.256], [6.171, 8.832, 11.08], [4.656, 7.613, 8.366], [3.778, 5.622, 10.579], [0.064, 8.381, 13.479], [7.655, 3.735, 9.797], [2.177, 0.62, 5.58], [10.296, 10.442, 8.862], [5.776, 1.438, 13.826], [1.857, 1.151, 11.775], [10.213, 4.106, 9.521], [8.821, 9.131, 5.503], [3.919, 3.954, 5.932], [5.776, 3.847, 7.98], [0.394, 7.495, 5.835], [2.238, 0.575, 7.188], [6.264, 9.827, 5.32], [5.823, 0.708, 12.426], [7.304, 8.705, 5.948], [3.233, 1.714, 11.07], [10.455, 5.722, 9.428], [9.36, 9.102, 14.259], [8.805, 0.135, 9.51], [6.162, 5.804, 9.72], [5.043, 5.118, 13.053], [4.98, 5.75, 14.742], [7.601, 5.665, 6.03], [6.919, 4.729, 8.784], [8.672, 0.778, 11.005], [1.026, 6.033, 10.555], [7.612, 5.646, 7.653], [5.088, 7.655, 11.085], [9.173, 5.46, 5.584], [9.729, 0.041, 11.987], [2.057, 3.175, 7.571], [10.387, 9.056, 5.991], [0.788, 9.862, 10.063], [5.102, 0.3, 5.976], [8.568, 7.2, 11.374], [5.566, 8.991, 8.326], [2.513, 4.771, 12.944], [0.825, 10.372, 11.635], [9.091, 3.676, 10.548], [7.103, 7.134, 5.493], [9.946, 7.553, 12.167], [1.957, 2.213, 5.158], [3.782, 4.745, 11.972], [1.336, 4.87, 5.674], [5.797, 9.676, 9.766], [0.799, 7.124, 14.223], [3.803, 3.175, 11.514], [9.025, 6.462, 9.985], [2.938, 1.656, 9.49], [9.371, 2.205, 11.019], [6.608, 0.203, 19.646], [8.258, 1.444, 20.249], [8.307, 7.055, 20.232], [1.327, 7.126, 22.348], [9.949, 6.334, 17.627], [10.012, 2.367, 18.718], [8.327, 5.761, 23.824], [10.077, 4.461, 23.453], [4.83, 1.877, 22.351], [4.83, 5.758, 23.82], [10.073, 6.053, 19.664], [0.471, 3.28, 13.993], [8.133, 2.96, 18.767], [9.084, 9.767, 16.423], [6.575, 9.71, 23.45], [6.58, 4.465, 23.451], [1.017, 0.583, 18.015], [6.696, 5.814, 19.726], [6.576, 8.238, 22.058], [1.038, 4.62, 19.374], [1.326, 1.876, 22.352], [1.309, 6.954, 20.256], [1.326, 8.566, 23.873], [8.325, 0.508, 23.827], [8.199, 5.912, 16.595], [10.193, 0.44, 19.626], [10.075, 9.712, 23.451], [3.078, 2.987, 22.066], [10.078, 2.988, 22.065], [8.324, 8.567, 23.87], [4.831, 3.318, 23.877], [0.567, 9.166, 16.426], [4.798, 6.58, 20.091], [5.995, 9.545, 12.561], [3.403, 3.979, 18.782], [4.824, 0.508, 23.823], [10.077, 8.237, 22.061], [3.077, 8.239, 22.061], [4.874, 1.289, 20.006], [8.327, 7.126, 22.346], [2.88, 5.74, 19.665], [9.215, 1.326, 16.013], [4.826, 7.126, 22.346], [3.078, 4.461, 23.453], [3.412, 9.634, 18.223], [1.328, 5.757, 23.821], [8.178, 7.839, 16.111], [4.856, 2.652, 18.233], [1.48, 1.82, 20.25], [5.173, 2.614, 16.262], [2.767, 0.253, 19.755], [1.181, 9.701, 20.156], [8.328, 3.318, 23.877], [8.84, 9.997, 18.428], [10.074, 5.709, 21.865], [2.493, 1.038, 15.38], [8.327, 1.875, 22.352], [5.969, 9.073, 18.966], [1.327, 3.315, 23.88], [3.07, 0.46, 21.866], [6.208, 3.875, 19.188], [3.077, 5.71, 21.866], [10.073, 0.459, 21.867], [1.47, 2.884, 18.433], [4.827, 8.566, 23.874], [6.574, 0.46, 21.866], [6.833, 1.673, 15.598], [6.605, 6.33, 17.799], [1.324, 0.507, 23.825], [6.579, 5.71, 21.863], [6.58, 2.988, 22.063], [3.076, 9.713, 23.451], [1.48, 7.118, 16.35], [8.553, 4.652, 19.674], [0.519, 5.451, 12.674], [7.158, 1.007, 11.529], [7.741, 8.52, 10.907], [2.245, 10.262, 16.699], [6.498, 5.249, 15.184], [3.121, 1.613, 18.01], [7.108, 10.192, 15.607], [5.191, 7.351, 14.936], [7.067, 8.356, 14.301], [9.714, 3.165, 15.389], [9.194, 5.066, 14.872], [9.106, 4.561, 11.904], [4.733, 7.933, 17.544], [8.371, 3.757, 16.91], [6.735, 1.49, 17.997], [2.953, 6.699, 17.943], [2.551, 3.188, 14.907], [3.027, 8.65, 16.005], [8.035, 2.76, 14.342], [7.412, 4.595, 13.325]]}, "structure_after_r2SCAN": {"cell_angstrom": [10.5, 10.5, 29.0], "elements": "O O O O O O O O O O Si O O Si O Si O Si Si Si O O Si O Si Si O O O O O O O O O Si Si Si Si O O O O Si Si Si Si O O O O O O Si O Si Si Si O Si Si O O O Si O O O O O O O Hf O O Hf O O O Hf Hf O Hf O Hf Hf Hf Hf O Hf O O Hf O O O Hf Hf Hf O O O O O O O O O O O O Hf Hf O Hf Hf O O O Hf O O Hf O O O O O Hf O O O O O O Hf O O Hf O O O O Hf Sm O Sm O O Ta O O O O Sm Ta O O Sm O O O Sm O O Sm", "tags": "0000001010011001100101110011100000010111111100110101001010111010101111111112112222111122112121221122222111122212112212111111212121221221221122221111111111111111111111", "positions_angstrom": [[5.554, 1.892, 6.096], [6.562, 4.452, 5.588], [10.26, 9.547, 7.533], [0.335, 1.472, 8.652], [4.855, 10.169, 7.46], [3.696, 0.195, 5.12], [7.629, 6.422, 12.505], [0.95, 10.071, 5.207], [1.27, 9.242, 12.706], [6.982, 8.707, 7.561], [5.445, 3.518, 6.39], [1.047, 3.191, 16.337], [4.487, 0.788, 11.469], [2.313, 3.588, 6.024], [0.058, 5.784, 7.799], [4.791, 6.656, 9.816], [3.799, 4.914, 15.323], [0.138, 5.9, 6.184], [1.889, 1.726, 8.256], [6.126, 8.832, 11.094], [4.656, 7.613, 8.366], [3.729, 5.625, 10.498], [0.113, 8.292, 13.377], [7.587, 3.676, 9.793], [2.177, 0.62, 5.58], [10.296, 10.442, 8.862], [5.789, 1.664, 13.662], [1.881, 1.13, 11.746], [10.12, 4.038, 9.335], [8.821, 9.131, 5.503], [3.919, 3.954, 5.932], [5.776, 3.847, 7.98], [0.394, 7.495, 5.835], [2.238, 0.575, 7.188], [6.264, 9.827, 5.32], [5.82, 0.745, 12.372], [7.304, 8.705, 5.948], [3.237, 1.695, 11.017], [10.424, 5.648, 9.404], [9.43, 9.006, 14.19], [8.794, 0.008, 9.497], [6.152, 5.799, 9.72], [5.005, 5.087, 12.9], [5.05, 5.575, 14.598], [7.601, 5.665, 6.03], [6.919, 4.729, 8.784], [8.683, 0.684, 10.976], [0.985, 5.856, 10.548], [7.612, 5.646, 7.653], [5.053, 7.65, 11.081], [9.173, 5.46, 5.584], [9.749, 0.012, 11.989], [2.057, 3.175, 7.571], [10.387, 9.056, 5.991], [0.806, 9.861, 10.039], [5.102, 0.3, 5.976], [8.551, 7.086, 11.341], [5.566, 8.991, 8.326], [2.521, 4.66, 12.906], [0.845, 10.351, 11.613], [9.087, 3.548, 10.411], [7.103, 7.134, 5.493], [9.927, 7.501, 12.089], [1.957, 2.213, 5.158], [3.721, 4.722, 11.873], [1.336, 4.87, 5.674], [5.836, 9.664, 9.759], [0.828, 7.041, 14.109], [3.814, 3.164, 11.395], [8.994, 6.404, 9.928], [2.956, 1.618, 9.447], [9.415, 2.081, 10.832], [6.677, -0.127, 19.457], [8.279, 1.168, 20.092], [8.318, 6.739, 20.071], [1.346, 6.778, 22.183], [9.89, 5.991, 17.508], [10.016, 2.126, 18.567], [8.346, 5.412, 23.658], [10.096, 4.113, 23.287], [4.848, 1.529, 22.186], [4.848, 5.409, 23.655], [10.077, 5.718, 19.535], [0.566, 2.917, 13.813], [8.135, 2.678, 18.605], [9.105, 9.58, 16.305], [6.594, 9.362, 23.285], [6.599, 4.116, 23.286], [0.966, 0.353, 17.816], [6.702, 5.5, 19.569], [6.594, 7.889, 21.893], [1.047, 4.31, 19.196], [1.345, 1.527, 22.187], [1.32, 6.628, 20.094], [1.345, 8.218, 23.708], [8.344, 0.16, 23.662], [8.204, 5.635, 16.408], [10.2, 0.178, 19.467], [10.094, 9.363, 23.286], [3.097, 2.638, 21.901], [10.096, 2.639, 21.899], [8.343, 8.218, 23.705], [4.849, 2.969, 23.712], [0.533, 8.888, 16.386], [4.813, 6.256, 19.942], [5.933, 9.594, 12.545], [3.395, 3.618, 18.675], [4.842, 0.16, 23.658], [10.096, 7.889, 21.896], [3.096, 7.89, 21.896], [4.903, 0.956, 19.834], [8.345, 6.777, 22.18], [2.886, 5.402, 19.523], [9.333, 1.097, 15.899], [4.845, 6.777, 22.181], [3.097, 4.113, 23.288], [3.396, 9.317, 18.075], [1.347, 5.408, 23.656], [8.2, 7.604, 15.983], [4.854, 2.329, 18.132], [1.504, 1.492, 20.081], [5.141, 2.391, 16.141], [2.786, -0.076, 19.616], [1.173, 9.4, 19.933], [8.347, 2.97, 23.712], [8.772, 9.766, 18.314], [10.093, 5.36, 21.7], [2.555, 0.675, 15.202], [8.346, 1.526, 22.187], [6.012, 8.766, 18.786], [1.345, 2.967, 23.715], [3.088, 0.111, 21.701], [6.202, 3.568, 19.056], [3.096, 5.362, 21.701], [10.092, 0.111, 21.702], [1.484, 2.565, 18.264], [4.845, 8.217, 23.709], [6.593, 0.111, 21.701], [6.93, 1.604, 15.561], [6.638, 5.972, 17.623], [1.343, 0.158, 23.66], [6.598, 5.361, 21.698], [6.599, 2.64, 21.898], [3.094, 9.364, 23.286], [1.372, 6.762, 16.295], [8.549, 4.337, 19.543], [0.441, 5.245, 12.75], [7.182, 0.994, 11.487], [7.694, 8.457, 11.058], [2.252, 9.965, 16.568], [6.586, 5.026, 14.919], [3.131, 1.266, 17.806], [7.148, 10.123, 15.421], [5.249, 7.158, 14.87], [7.128, 8.186, 14.124], [9.85, 2.896, 15.202], [9.422, 4.81, 14.813], [9.109, 4.367, 11.785], [4.759, 7.597, 17.321], [8.212, 3.393, 16.686], [6.743, 1.21, 17.821], [2.971, 6.339, 17.813], [2.797, 2.872, 14.811], [2.96, 8.345, 15.854], [8.169, 2.521, 14.176], [7.235, 4.149, 12.98]]}, "notes_on_the_results": {"known_limit": "Where our DFT code holds a lanthanide's 4f shell in the core, it uses pslibrary's PAW files with an added f projector. That projector was set by agreement with VASP, so a repeat in VASP isn't wholly independent. "}, "run_times": ["melt and quench of 2 cells with the learned potential PET-MAD, 64 runs (166 atoms): 3,091 to 5,809 s each on 4 vCPUs (AMD EPYC, Intel Xeon).", "r²SCAN relaxation in our DFT code, 128 runs (166 atoms): 147 to 1,119 s each on 16 vCPUs (AMD EPYC, Intel Xeon).", "HSE06 single point in our DFT code, 4 runs (166 atoms): 480 to 665 s each on 16 vCPUs (AMD EPYC)."]}